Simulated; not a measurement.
{"fragment": "Ta(CH3O)5", "formula": "TaC5H15O5", "face": "Al₃Ta(110)", "about": "Part of a network of reactions for the thermal atomic layer deposition of Al3Ta on itself. The slab was cut from the crystal at rev-vdW-DF2's lattice (a = 3.846, c = 8.550 Å), and is 8.1 Å thick, with its lowest 57% of atoms held and Al outermost. In rev-vdW-DF2 it had the lowest surface energy of 23 endings of 9 low-index faces that aren't polar, each in its smallest cell, at chemical potentials midway between those of the film's equilibria with its two neighbouring solids. In rev-vdW-DF2's tests of this slab with Cl, CO and an adatom, a finer k-mesh than the energies' moved an energy of adsorption by up to 0.01 eV (0.7%), a wider cell (where the site was the same) by 0.01 eV (0.6%), and more held layers by 0.04 eV (2.3%), where the percentages are of those energies' mean size.", "method": "Plane-wave PAW DFT. rev-vdW-DF2 made the structures and vibrations, from starts that learned potentials proposed, and r²SCAN+rVV10, optB88-vdW and RPBE are single points on those structures. optB88-vdW is close kin to rev-vdW-DF2, so their agreement shows little, and RPBE has no dispersion, so it binds large fragments too weakly. A star marks what is adsorbed. Each fragment is alone in its cell on a clean face, where a film that grows is crowded and rough. Energies are electronic, with no zero-point energy unless they say so. The slab is Al88Ta24, with its lowest 64 atoms held, in a cell of 1.86 nm² by 27.5 Å, with a dipole correction. Its k-mesh is 2×2 shifted for structures and 3×3 shifted for energies, which are extrapolated from a Gaussian smearing of 0.2 eV. Each energy had a search for lower electronic states. rev-vdW-DF2's also tested for a magnet, and the other methods have spin only where it found one. Free molecules and solids were relaxed in rev-vdW-DF2 too, in cells and meshes of their own, and each method has one cutoff for them and the slab. Atoms count as bonded within 1.22 times the sum of their covalent radii plus 0.1 Å, and hollows of different stacking aren't told apart. Wavenumbers are with the slab held still, so by the reduced mass the stretch of a bond to one of its atoms is too low, by up to about half where that atom is much the lighter.", "search": "The learned potential PET-MAD relaxed 112 starts, which were made by bringing the free molecule down onto the face, and as that could put its centre on the slab, 72 more that were docked. It then tried 96 changes to the lowest. Another learned potential relaxed 144 more starts. DFT relaxed 4 of the proposed structures.", "known_errors": ["Against 9 binding energies of H, O and small molecules on Ru, Rh and Ir, derived from measurements, the mean absolute error was 0.33 eV (29% of the mean size) in rev-vdW-DF2, 0.49 (43%) in r²SCAN+rVV10, 0.33 (29%) in optB88-vdW and 0.29 (25%) in RPBE. In rev-vdW-DF2, all of them were too strong. RPBE's error is mostly that of NH₃ and two alkanes, which it binds too weakly or not at all. In rev-vdW-DF2, 7 differences between them of over 0.2 eV (0.61 on average) were 25% off, and 100% had the right sign. So rev-vdW-DF2 missed our pass mark (0.2 eV and 25%, with differences under 50% off and 85% right in sign). Trends between faces are barely tested. No measured case had a halogen, a precursor or a large ligand, or was on Mo or a compound.", "In all 26 whole reactions that were checked against tabulated enthalpies (of metal halides, carbonyls and RuO₄), all four methods put the way from the gaseous precursor to the film too far uphill, by a mean 1.6 to 1.9 eV a molecule (47% to 57% of the mean size). Their spread doesn't show this error, and how it's shared among the steps is unknown.", "A random 75 early fragments were searched again, about three times as hard and from another seed. In rev-vdW-DF2 that found a state over 0.1 eV lower (3% of a mean formation energy) in 6 of them, by at most 0.8 eV. The larger ones among them had had about 50 to 65 starts on PET-MAD, where later ones have 112."], "adsorption_energy_eV": {"reaction": "Ta(CH3O)5(g) → Ta(CH3O)5*", "rev-vdW-DF2": -3.4, "r²SCAN+rVV10": -3.8, "optB88-vdW": -3.54, "RPBE": -1.38, "range": "2.42 eV, 80% of their mean size (0.40 eV without RPBE)", "signs": "agree"}, "formation_energy_eV": {"reaction": "Ta(solid) + 5 CH4(g) + 5 H2O(g) → Ta(CH3O)5* + 7.5 H2(g)", "rev-vdW-DF2": -1.39, "r²SCAN+rVV10": -1.39, "optB88-vdW": -2.06, "RPBE": 1.88, "range": "3.94 eV, 235% of their mean size (0.67 eV without RPBE)", "signs": "differ, but only by RPBE's"}, "desorption": {"about": "Whole, by detailed balance with an ideal gas, assuming that every collision sticks with no barrier, on 15 sites a nm². It may react sooner. The adsorbate's atoms vibrate harmonically on a rigid slab, with imaginary modes and those under 50 cm⁻¹ raised to that, which understates the entropy of what is loosely bound.", "°C": [200, 300, 400], "rev-vdW-DF2_zero_point_change_on_adsorbing_eV": 0.05, "free_energy_of_adsorption_at_10_Pa_eV": {"rev-vdW-DF2": [-1.73, -1.4, -1.07], "r²SCAN+rVV10": [-2.14, -1.8, -1.47], "optB88-vdW": [-1.88, -1.55, -1.22], "RPBE": [0.29, 0.62, 0.95]}, "log10_rate_constant_per_s": {"rev-vdW-DF2": [-14.8, -8.7, -4.4], "r²SCAN+rVV10": [-19.1, -12.2, -7.4], "optB88-vdW": [-16.4, -10.0, -5.5], "RPBE": [6.7, 9.0, 10.7], "range": [25.8, 21.2, 18.1], "range_without_RPBE": [4.3, 3.5, 3.0]}}, "in_rev-vdW-DF2": {"bonded": "Ta to 4 Al and 1 Ta; O to 1 Al (×4)", "bonds_to_the_slab_Å": {"Ta1–Ta(s)": [2.93], "Ta1–Al(s)": [3.02, 3.03, 3.04, 3.04], "O6–Al(s)": [1.89], "O16–Al(s)": [1.89], "O21–Al(s)": [1.89], "O26–Al(s)": [1.89]}, "own_bonds_Å": {"Ta1–O6": 2.08, "C2–O6": 1.43, "Ta1–O11": 1.96, "C7–O11": 1.4, "Ta1–O16": 2.08, "C12–O16": 1.43, "Ta1–O21": 2.08, "C17–O21": 1.43, "Ta1–O26": 2.08, "C22–O26": 1.43}, "bader_charge_e": -1.59, "bader_charges_e": {"Ta1": 2.14, "C2": 0.47, "O6": -1.32, "C7": 0.56, "O11": -1.13, "C12": 0.48, "O16": -1.32, "C17": 0.48, "O21": -1.32, "C22": 0.48, "O26": -1.32}, "work_function_eV": {"clean": 4.01, "with_it": 3.01}, "d_band_centre_of_the_bonded_atoms_when_clean_eV": 0.47, "largest_move_of_a_slab_atom_Å": 0.12, "wavenumbers_cm-1": "36 44 51 57 68 69 85 92 95 101 108 122 124 131 133 173 181 193 194 198 217 223 247 275 341 353 356 365 413 433 446 452 495 995 998 1002 1020 1105 1124 1126 1127 1128 1131 1132 1145 1146 1147 1150 1407 1410 1412 1417 1423 1425 1432 1434 1435 1436 1439 1441 1444 1445 1450 2874 2921 2923 2924 2926 2927 2930 2990 2992 2992 2997 3006 3016 3021 3028", "structure_Å": "Ta1 0.00 0.00 1.72; C2 2.94 0.30 3.00; H3 2.40 0.63 3.91; H4 3.32 -0.72 3.15; H5 3.78 0.98 2.80; O6 2.05 0.32 1.88; C7 0.01 -0.16 5.07; H8 0.16 0.82 5.57; H9 -0.95 -0.58 5.44; H10 0.82 -0.84 5.38; O11 -0.01 -0.01 3.68; C12 0.09 2.90 3.02; H13 1.15 2.84 3.33; H14 -0.56 2.56 3.85; H15 -0.15 3.94 2.75; O16 -0.14 2.07 1.87; C17 -2.85 -0.59 3.03; H18 -2.71 0.23 3.74; H19 -2.56 -1.55 3.50; H20 -3.90 -0.65 2.71; O21 -2.04 -0.35 1.87; C22 0.37 -2.90 3.03; H23 1.33 -2.67 3.51; H24 0.37 -3.95 2.71; H25 -0.45 -2.73 3.74; O26 0.20 -2.07 1.87; Ta(s) 0.01 -0.02 -1.21; Al(s) 0.19 2.52 0.07; Al(s) -0.15 -2.56 0.08; Al(s) 2.44 0.74 0.08; Al(s) -2.41 -0.79 0.07"}, "doubts": ["Some of these results are doubtful; see the notes after them."], "notes_on_the_results": {"doubts": ["In DFT 1 of its 4 starts didn't stay whole, and the lowest of those became Ta(CH3O)4* + CH3O*, so this minimum may be a high and short-lived one, whose energy is no guide to how strongly the face binds it."]}, "run_times": ["a search for a fragment's poses with the learned potential PET-MAD (138 atoms): 2,104 s on 16 vCPUs (AMD EPYC).", "relaxations with a learned potential, and not DFT (138 atoms): 60 s on one shared H100.", "rev-vdW-DF2 relaxation of a slab, 5 runs (112 to 138 atoms): 74 to 1,629 s each on 16 vCPUs (AMD EPYC, Intel Xeon).", "rev-vdW-DF2 single point on a slab, with a search for lower electronic states, 2 runs (112 atoms): 42 to 577 s each on 16 vCPUs (AMD EPYC).", "r²SCAN+rVV10 single point on a slab, with a search for lower electronic states, 2 runs (112 to 138 atoms): 257 to 396 s each on 16 vCPUs (AMD EPYC, Intel Xeon).", "optB88-vdW single point on a slab, with a search for lower electronic states, 2 runs (112 to 138 atoms): 103 to 128 s each on 16 vCPUs (AMD EPYC, Intel Xeon).", "RPBE single point on a slab, with a search for lower electronic states, 2 runs (112 to 138 atoms): 89 to 97 s each on 16 vCPUs (AMD EPYC, Intel Xeon).", "a run of the DFT code that needed more memory (138 atoms): 210 s on 16 vCPUs (AMD EPYC).", "rev-vdW-DF2 single point on a slab, with a search for lower electronic states (138 atoms): 221 s on 32 vCPUs (AMD EPYC).", "rev-vdW-DF2 force constants of an adsorbate by finite differences in the DFT code, 5 runs (138 atoms): 823 to 1,395 s each on 16 vCPUs (AMD EPYC)."]}